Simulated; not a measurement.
{"formula": "Ca4PCl5", "space_group": "C2/m", "property": "Bader charges", "method": {"name": "r²SCAN+rVV10, with Bader's analysis of the density", "program": "our DFT code", "known_error": "In our tests on over 100 crystals, our DFT code's and VASP's mean charges of an element differed by 0.01 e in the median, and by about 0.3 e at most, in perchlorates, where our DFT code's match a calculation with all the electrons."}, "notes": ["A Bader charge is not an oxidation state: in a salt it's usually smaller, and in an alloy it also counts how the atoms share the space.", "Our own script averages the atoms' charges, and gives any maximum of the density on a bond between two like atoms of a non-metal or metalloid to those atoms.", "The remaining notes are on the crystal's structure and ground state.", "The gap of a halide in r²SCAN+rVV10 is typically 25 to 35% too narrow, by our tests."], "structure": {"cell": {"a": 17.398, "b": 4.083, "c": 7.892, "beta": 107.23}, "sites": [["Ca", "4i", 0.1682, 0, 0.1199], ["Ca", "4i", 0.4976, 0, 0.7549], ["P", "2a", 0, 0, 0], ["Cl", "2c", 0, 0, 0.5], ["Cl", "4i", 0.3312, 0, 0.132], ["Cl", "4i", 0.3303, 0, 0.6511]], "relaxed_in": "r²SCAN+rVV10", "starting_structure": "a calculated one from the Alexandria database"}, "values": {"mean_charges_e": {"Ca": 1.53, "P": -2.0, "Cl": -0.83}, "mean_basin_volumes_Å3": {"Ca": 13.6, "P": 36.4, "Cl": 34.6}}, "ground_state": {"method": "r²SCAN+rVV10", "program": "our DFT code", "energy_above_hull_meV_per_atom": 19, "magnetic_order": "none"}, "run_times": {"this_property": ["Our DFT code, r²SCAN+rVV10 single point with Bader charges (10 atoms, 160 k-points): 10 s on 16 vCPUs (Intel Xeon)."]}}